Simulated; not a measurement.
{"material": "amorphous Si₆₁B₃₉ oxynitride with 59% N", "family": "silicate glasses and oxynitrides", "design": {"base": "Si", "second": "B", "second_percent": 39, "third": null, "third_percent": 0, "fourth": null, "fourth_percent": 0, "nitrogen": 59}, "nominal_atomic_percent": {"B": 16.29, "N": 34.35, "O": 23.87, "Si": 25.48}, "method": "One cell of this glass, which learned potentials quenched from the melt and DFT then relaxed. One cell's values scatter about the glass's. Springs kept the hot anions from pairing. So fast a quench leaves more disorder than a real glass has, and the composition may really crystallise or unmix. VASP then calculated the cells in r²SCAN+rVV10 at one k-point, without spin. A cell counts as relaxed if no force is over 0.15 eV/Å. A learned potential proposes how the ions follow a strain or a field, and directions in which it slides are pinned. That can leave one cell's modulus a fifth too high. The moduli are Voigt's averages, an upper bound. Neighbours are counted within 1.32 times the cation's usual distance to its three nearest anions, and their means are over the cations. The mean bond length averages each kind of bond's median. The formation energy is from the elements' crystals and molecules, whose runs had their own cutoff and k-meshes, with no correction. The electrons' responses are plain r²SCAN's. The spectrum is of independent electrons on a finer mesh, with the empty bands raised by HSE06's shift. Tauc's line is fitted where α is 30,000 to 200,000 per cm, and no gap is given where it ends well below the cells' lowest transitions. The index is at 633 nm, from ε∞ in a finite field, with that spectrum's dispersion.", "check_against_measurements": {"summary": "Against measurements on dense films and bulk glasses of oxides and oxynitrides, this method's mean error, and its root-mean-square error in a change, were: density 1% low and 5% (45 cases); Young's modulus 18% low and 21% (29 cases); index 1% high and 3% (34 cases); dielectric constant κ 3% low and 37% (76 cases); Tauc gap 13% low and 23% (31 cases, and 1 with no value). Over amorphous materials of all sorts, they were 1% high and 2% for 50 bond lengths, and 1% high and 13% for 53 coordination numbers. No formation energy or thermal conductivity was compared.", "properties": {"density": {"bar": "met", "least_change_taken_as_resolved": "12%"}, "Young's modulus": {"bar": "missed, with an error in a change of 21% (23% among films), against a bar of 11% and 64% for predicting no change", "least_change_taken_as_resolved": "26%"}, "refractive index": {"bar": "missed, with an error in a change of 4.1% among films, against a bar of 3.5% and 19% for predicting no change", "least_change_taken_as_resolved": "7%"}, "dielectric constant κ": {"bar": "missed, with an error in a change of 37% (45% among films), against a bar of 15% and 90% for predicting no change", "least_change_taken_as_resolved": "57%"}, "Tauc gap": {"bar": "missed, with an error in a change of 23%, against a bar of 9% and 39% for predicting no change", "least_change_taken_as_resolved": "26%"}, "mean bond length": {"bar": "missed, with an error in a change of 2.7% among films, against a bar of 2% and 22% for predicting no change", "least_change_taken_as_resolved": "4%"}, "mean coordination number": {"bar": "missed, with an error in a change of 13% (15% among films), against a bar of 10% and 69% for predicting no change", "least_change_taken_as_resolved": "17%"}}}, "caution": "Some of these results are doubtful; see the notes after them.", "atoms_in_the_cell": {"B": 16, "N": 34, "O": 23, "Si": 25}, "density_g_per_cm3": 2.46, "youngs_modulus_gpa": 140.672, "mean_coordination": 3.634, "mean_bond_length_angstrom": 1.62, "formation_energy_ev_per_atom": -1.592, "static_dielectric_constant": 5.894, "refractive_index": 1.762, "tauc_gap_ev": 4.664, "bulk_modulus_gpa": 92.584, "shear_modulus_gpa": 56.415, "electronic_dielectric_constant": 3.035, "hse06_gap_between_levels_at_gamma_ev": 4.438, "failures": [], "structure_from_the_learned_potential": {"cubic_cell_side_angstrom": 10.537, "positions_angstrom": {"B": [[6.145, 5.23, 2.028], [1.244, 3.008, 10.405], [6.086, 5.586, 8.07], [5.762, 5.425, 3.825], [7.295, 7.56, 8.933], [3.625, 4.732, 2.13], [8.851, 7.088, 6.569], [6.641, 3.491, 8.468], [10.38, 5.051, 9.914], [9.838, 6.963, 8.317], [8.61, 9.034, 7.377], [8.78, 2.899, 9.514], [6.348, 9.323, 2.781], [0.141, 2.049, 8.494], [4.647, 0.749, 9.144], [1.405, 10.349, 6.446]], "N": [[8.644, 6.573, 0.968], [3.006, 9.099, 1.422], [10.295, 6.774, 6.984], [7.417, 0.34, 0.2], [6.777, 8.717, 9.571], [3.84, 1.823, 9.13], [9.072, 4.315, 9.866], [2.748, 2.541, 3.817], [5.544, 10.364, 2.132], [6.891, 5.93, 3.055], [4.884, 5.032, 2.735], [6.772, 4.414, 7.42], [10.312, 6.545, 9.581], [8.503, 7.719, 8.049], [1.379, 2.445, 8.989], [0.815, 8.002, 1.341], [6.478, 9.48, 4.198], [6.99, 1.689, 3.171], [2.969, 6.707, 10.206], [1.225, 0.322, 2.79], [1.06, 4.479, 10.314], [1.19, 9.272, 7.122], [3.701, 4.29, 0.704], [7.427, 0.87, 5.461], [7.169, 8.475, 1.998], [9.69, 1.745, 9.585], [2.997, 4.538, 8.346], [9.275, 9.16, 0.155], [6.876, 6.213, 9.161], [9.391, 9.827, 3.857], [8.805, 8.649, 5.945], [9.816, 1.904, 4.29], [1.604, 0.928, 5.671], [6.555, 4.704, 0.808]], "O": [[9.439, 0.995, 1.703], [4.577, 10.277, 10.126], [7.559, 2.6, 8.952], [5.823, 5.065, 5.105], [5.77, 0.537, 8.295], [10.285, 2.129, 7.129], [5.519, 3.779, 9.196], [8.07, 6.181, 5.91], [4.956, 6.117, 7.503], [9.203, 7.213, 3.576], [4.54, 0.858, 4.914], [0.854, 7.884, 4.887], [8.23, 10.205, 7.912], [1.387, 2.534, 1.154], [8.007, 3.619, 5.083], [0.838, 10.527, 0.197], [3.292, 2.553, 6.58], [2.456, 4.906, 2.909], [3.431, 1.13, 1.582], [5.662, 2.253, 0.85], [2.522, 6.925, 6.92], [0.972, 3.74, 5.256], [3.223, 4.957, 5.512]], "Si": [[10.123, 0.652, 3.148], [1.164, 7.688, 6.536], [2.686, 5.088, 9.984], [7.998, 9.869, 4.92], [2.943, 2.792, 8.203], [3.44, 5.581, 7.046], [2.344, 4.15, 4.392], [0.366, 2.248, 5.613], [4.155, 10.309, 1.125], [9.753, 0.393, 0.174], [3.156, 1.644, 5.248], [2.413, 7.645, 0.807], [6.042, 0.644, 4.333], [6.571, 1.152, 1.554], [6.991, 10.37, 9.039], [8.108, 2.133, 4.473], [2.184, 1.739, 2.35], [9.92, 8.344, 4.462], [7.605, 9.142, 0.487], [9.965, 7.593, 0.384], [7.818, 5.43, 10.428], [7.998, 7.032, 2.496], [5.252, 3.685, 0.254], [1.377, 9.705, 1.492], [7.243, 4.791, 5.871]]}}, "structure_relaxed_by_dft": {"cubic_cell_side_angstrom": 10.509, "positions_angstrom": {"B": [[6.093, 5.052, 1.939], [1.245, 2.96, 10.448], [6.032, 5.418, 8.16], [5.73, 5.316, 3.761], [7.235, 7.554, 8.896], [3.597, 4.651, 2.084], [8.819, 7.11, 6.521], [6.756, 3.508, 8.31], [10.306, 5.003, 9.877], [9.792, 6.932, 8.288], [8.587, 9.028, 7.367], [8.75, 2.881, 9.488], [6.333, 9.279, 2.771], [0.225, 2.023, 8.53], [4.704, 0.975, 9.27], [1.391, 10.309, 6.447]], "N": [[8.598, 6.511, 0.957], [2.989, 9.082, 1.399], [10.247, 6.766, 6.956], [7.454, 0.341, 0.203], [6.708, 8.73, 9.526], [4.151, 2.267, 9.375], [9.005, 4.284, 9.829], [2.74, 2.519, 3.884], [5.553, 10.311, 2.068], [6.841, 5.808, 2.959], [4.858, 4.837, 2.707], [6.985, 4.444, 7.329], [10.27, 6.504, 9.539], [8.46, 7.722, 8.035], [1.506, 2.301, 9.056], [0.798, 7.964, 1.346], [6.469, 9.49, 4.18], [6.974, 1.685, 3.166], [2.916, 6.71, 10.124], [1.229, 0.295, 2.824], [1.005, 4.416, 10.277], [1.185, 9.228, 7.12], [3.625, 4.278, 0.652], [7.435, 0.912, 5.461], [7.141, 8.417, 1.999], [9.708, 1.761, 9.589], [2.926, 4.548, 8.319], [9.23, 9.1, 0.15], [6.838, 6.228, 9.154], [9.352, 9.8, 3.827], [8.805, 8.673, 5.932], [9.806, 1.889, 4.304], [1.597, 0.927, 5.687], [6.444, 4.57, 0.702]], "O": [[9.404, 1.0, 1.722], [4.397, 10.413, 10.076], [7.526, 2.556, 8.917], [5.81, 5.045, 5.065], [5.732, 0.66, 8.36], [10.326, 2.183, 7.171], [5.637, 4.082, 8.963], [8.016, 6.284, 5.795], [4.963, 6.017, 7.445], [9.153, 7.181, 3.543], [4.543, 0.856, 4.925], [0.839, 7.856, 4.853], [8.169, 10.204, 7.874], [1.359, 2.529, 1.244], [8.035, 3.69, 4.948], [0.801, 10.485, 0.22], [3.387, 2.383, 6.737], [2.427, 4.871, 2.896], [3.444, 1.157, 1.662], [5.692, 2.225, 0.801], [2.527, 6.897, 6.845], [0.961, 3.75, 5.254], [3.24, 4.866, 5.519]], "Si": [[10.103, 0.651, 3.153], [1.156, 7.651, 6.499], [2.606, 5.092, 9.963], [7.985, 9.873, 4.915], [2.998, 2.829, 8.289], [3.45, 5.561, 7.025], [2.335, 4.138, 4.38], [0.37, 2.255, 5.627], [4.124, 10.308, 1.148], [9.671, 0.374, 0.189], [3.162, 1.624, 5.311], [2.382, 7.641, 0.768], [6.048, 0.667, 4.346], [6.571, 1.159, 1.552], [6.97, 10.382, 9.025], [8.103, 2.166, 4.447], [2.173, 1.729, 2.418], [9.873, 8.314, 4.423], [7.557, 9.083, 0.478], [9.914, 7.535, 0.385], [7.715, 5.383, 10.396], [7.941, 6.945, 2.472], [5.049, 3.489, 10.483], [1.354, 9.671, 1.509], [7.269, 4.854, 5.772]]}}, "notes_on_the_results": {"known_limit": "Over the 6 cells of amorphous Si₆₁B₃₉ oxynitride with 59% N, 11 of the 97 B atoms have only two neighbours. The learned potential's fast quench often leaves such atoms, so boron's coordination here, and the properties that depend on it, needn't be a real glass's."}, "run_times": ["melt and quench on the learned potential PET-MAD-S 1.6 (with VASP's single points, to correct its pressure), 6 runs (96 to 103 atoms): 5,355 to 15,683 s each on 4 vCPUs (AMD EPYC).", "r²SCAN+rVV10 relaxation in VASP, 6 runs (96 to 103 atoms): 168 to 594 s each on 16 vCPUs (AMD EPYC, Intel Xeon).", "r²SCAN response to a field in VASP, 4 runs (98 to 103 atoms): 678 to 1,268 s each on 16 vCPUs (AMD EPYC, Intel Xeon).", "r²SCAN+rVV10 force constants in VASP, 4 runs (98 to 103 atoms): 332 to 756 s each on 16 vCPUs (AMD EPYC).", "r²SCAN+rVV10 elastic constants in VASP, 6 runs (96 to 103 atoms): 500 to 853 s each on 16 vCPUs (AMD EPYC, Intel Xeon).", "HSE06 levels in VASP, 4 runs (98 to 103 atoms): 99 to 153 s each on 16 vCPUs (AMD EPYC, Intel Xeon).", "r²SCAN optical spectrum in VASP, 4 runs (98 to 103 atoms): 280 to 573 s each on 16 vCPUs (AMD EPYC, Intel Xeon).", "r²SCAN response to a field in VASP (again, by damped steps, as the Born charges had missed their sum rule), 3 runs (98 to 103 atoms): 863 to 2,344 s each on 16 vCPUs (AMD EPYC, Intel Xeon)."]}